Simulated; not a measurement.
{"formula": "Cs4Li2BiSb", "space_group": "P-6m2", "property": "spin–orbit splittings at the band edges", "method": {"name": "r²SCAN with spin–orbit coupling", "program": "dft", "known_error": "In our tests on 11 semiconductors with no atom heavier than tellurium, r²SCAN's split-off energies were typically 5% under the measured ones (in Carrier and Wei, arXiv:cond-mat/0403409), while its gaps are usually too narrow, and its spin splittings have had only one test against measurement (Sakano et al., arXiv:1205.3005)."}, "notes": ["The bands, and so the gap, were made self-consistent with spin–orbit coupling, with no atom moved.", "The remaining notes are on the crystal's structure and ground state.", "The ground state's two gaps alone don't show whether spin–orbit coupling has inverted the bands.", "Without spin–orbit coupling, the gap in r²SCAN+rVV10 of a compound of Pb, Bi or Po can be far wider than the real one, as it is in PbTe and Bi₂Te₃.", "With spin–orbit coupling a gap in r²SCAN+rVV10 is usually too narrow, unless the bands are inverted, so it needn't be nearer the real one than the gap without."], "caution": "Some of these results are doubtful; see the notes after them.", "values": {"r²SCAN_gap_without_the_coupling_eV": 0.88, "r²SCAN_gap_with_the_coupling_eV": 0.5, "valence_top_at": "Γ", "conduction_bottom_at": "Γ", "valence_spin_splitting_meV": 0, "valence_spin_splitting_coefficient_α_eV_Å": "under 0.05", "conduction_spin_splitting_meV": 0, "conduction_spin_splitting_coefficient_α_eV_Å": "under 0.05"}, "structure": {"cell": {"a": 5.469, "c": 13.105}, "sites": [["Cs", "2g", 0, 0, 0.3401], ["Cs", "2h", "1/3", "2/3", 0.1641], ["Li", "1e", "2/3", "1/3", 0], ["Li", "1f", "2/3", "1/3", 0.5], ["Bi", "1a", 0, 0, 0], ["Sb", "1d", "1/3", "2/3", 0.5]], "relaxed_in": "r²SCAN+rVV10", "starting_structure": "a calculated one from the Open Quantum Materials Database"}, "ground_state": {"method": "r²SCAN+rVV10", "program": "dft", "energy_above_hull_meV_per_atom": 85, "magnetic_order": "none"}, "notes_on_the_results": {"notes": ["In so narrow a gap the coupling may have inverted the bands, which this calculation doesn't check.", "Without the coupling, neither edge is a threefold level that lies clear of the other bands, so no split-off energy is given.", "Spins at the valence edge: the band's two branches lie within 1 meV of each other. Near Γ they have no splitting that is linear in k, or one with a coefficient under 0.05 eV Å.", "Spins at the conduction edge: the band's two branches lie within 1 meV of each other. Near Γ they have no splitting that is linear in k, or one with a coefficient under 0.05 eV Å."]}, "run_times": {"this_property": ["r²SCAN single point, 2 runs (8 atoms): 10 s (50 k-points) and 10 s (147 k-points) on 4 vCPUs (Intel Xeon).", "r²SCAN single point with band energies, 2 runs (8 atoms, 108 k-points): 19 s (bands at 3 k-points) and 28 s (bands at 48 k-points) on 4 vCPUs (Intel Xeon).", "r²SCAN+SOC single point with band energies (8 atoms, 50 k-points, with a search for the band edges over many further k-points): 37 s on 16 vCPUs (Intel Xeon).", "Together these used 14 vCPU-minutes."]}}